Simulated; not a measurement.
{"formula": "Ca3La5Se8", "space_group": "R-3m", "property": "optical response and colour of a metal", "method": {"name": "r²SCAN+rVV10", "program": "dft", "known_error": "In our tests on 21 metals, its reflectance near 633 nm missed the measured one by 4 percentage points in the median, but by 19 to 28 in copper, TiN and AuAl₂, and in an earlier test by 38 in VN."}, "notes": ["The spectrum is that of independent particles, without local fields or spin–orbit coupling. The free electrons' damping isn't calculated, but taken as 0.1 eV. The transitions between bands are smeared by 0.1 eV, and their lifetimes, which would smooth peaks and dips, are left out.", "A reflectance is a flat surface's at normal incidence, and the colour is that of its mirror reflection in daylight. They and ε are means over polarisations. The film is free-standing and has that mean ε, and the sunlight is AM1.5G. The sphere is far smaller than the wavelength, and a value for a range is a mean over photon energy. The dip is the lowest clear local minimum from 390 to 750 nm, and its place is only rough.", "r²SCAN+rVV10 misplaces the f levels of La, so the transitions from or to them are unreliable.", "The lowest plasmon is taken as the first energy at which ε₁ rises through zero with an ε₂ under 2, or under 5 if that zero is sharp. The strongest peak of energy loss can lie far higher. Over 8 eV ε₁ often grazes zero, so the plasmon can be many eV wide, and another zero could have counted. Its energy hasn't been tested against measurement."], "values": {"unscreened_plasma_energy_of_free_electrons_eV": 3.32, "least_unscreened_plasma_energy_over_polarisations_eV": 3.05, "polarisation_of_plasmon_and_onset": "across c", "lowest_plasmon_eV": 11.02, "interband_onset_eV": null, "reflectance_percent": {"450 nm": 9, "550 nm": 16, "633 nm": 16, "650 nm": 16}, "permittivity_at_633_nm": {"ε1": 1.3, "ε2": 2.7}, "dip_in_reflectance": {"wavelength_nm": 450, "reflectance_percent": 9}, "interband_ε2": {"0.5 eV": 25, "0.75 eV": 11, "1 eV": 3.4, "1.25 eV": 1.8, "1.5 eV": 1.3, "2 eV": 2.7, "3 eV": 1.0, "5 eV": 7.4}, "colour_CIELAB": {"L*": 46, "a*": -2, "b*": 15, "C*": 15}, "sunlight_absorbed_by_an_opaque_piece_percent": 56, "daylight_through_a_10_nm_film_percent": 76, "width_of_hyperbolic_range_eV": 0.0, "absorption_of_a_small_sphere_in_water_um2_per_um3": {"400 to 700 nm": 15, "700 to 1350 nm": 29}, "mean_interband_ε2_from_800_to_2500_nm": 7.1}, "structure": {"cell": {"a": 8.467, "c": 21.058}, "sites": [["Ca", "9d", 0.5, 0, 0.5], ["La", "3a", 0, 0, 0], ["La", "3b", 0, 0, 0.5], ["La", "9e", 0.5, 0, 0], ["Se", "6c", 0, 0, 0.2457], ["Se", "18h", 0.1634, 0.8366, 0.0866]], "relaxed_in": "r²SCAN+rVV10", "starting_structure": "a calculated one from the Alexandria database"}, "ground_state": {"method": "r²SCAN+rVV10", "program": "dft", "energy_above_hull_meV_per_atom": 44, "magnetic_order": "none"}, "notes_on_the_results": {"notes": ["The free electrons' plasma energy is 3.32 eV (3.4 across c and 3.1 along c). The plasmon is given for light polarised across c, where the crystal conducts best. That polarisation's ε₁ first rises through zero at 1.70 eV, but with an ε₂ of 2.1 that is too damped to count as a plasmon. With such a loss a zero counts only if its width is under a fifth of its energy, and this one's width is 0.44 eV. The lowest zero that is sharp, or has little loss, is the plasmon at 11.02 eV. By axis, the lowest plasmons are: none under 8 eV (a zero at 1.70 eV is too damped) across c and 1.73 eV along c.", "Up to 8 eV, the mean ε₂ of the transitions between bands has local peaks of 2.6 at 2.2 eV and 8.3 at 7.0 eV. For light polarised across c, the ε₂ of the transitions between bands is already over 1 at 0.3 eV, the lowest energy that is looked at, so no onset is given. But it falls under 1 higher up. Counting only energies below 5 eV, it stays there longest from 2.88 eV, and that stretch ends at 3.37 eV. A clear window, in which it stays under 1 just above the plasmon, is looked for only where the plasmon lies under 5 eV.", "At 633 nm, depending on the polarisation, it reflects 19% across c and 10% along c, a contrast of 9 points.", "Between 0.5 and 5 eV, a small sphere of it in water absorbs with its most prominent peak at 1.46 eV, where its cross-section for each volume is 91 μm² per μm³ and ε is −3.4 + 1.6i for the polarisation that absorbs most. The sphere's plasmon needs ε₁ near −3.5 and a small ε₂."]}, "run_times": {"this_property": ["r²SCAN+rVV10 single point with independent-particle optics (16 atoms, 5×5×5 k-mesh, 301 bands, k·p interpolation between the k-points): 2.4 min on 16 vCPUs (Intel Xeon)."]}}